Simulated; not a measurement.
{"formula": "Ta2AlB", "space_group": "P6_3/mmc", "property": "orbital make-up of the electronic states", "method": {"name": "r²SCAN, with Löwdin's projections of the states", "program": "our DFT code", "known_error": "In our tests on 61 crystals, our DFT code and VASP agreed within 0.05 eV on a centre and 1 point on a share nine times in ten, but another choice of orbitals often changes a share by 10 to 60% of itself, and typically moves a centre by 0.1 eV, or by 0.3 for an early metal's d and 0.7 for a metal's p."}, "notes": ["Our DFT code projects the states on free atoms' orbitals, made orthogonal by Löwdin's method, and our own script averages over energy, so counts and shares are approximate.", "A shell's centre is the mean energy of the middle 80% of its filled states, over all its element's atoms, and its marks are the means around their 10% and 90% points. Its count includes its share of the bonds, so a formally empty shell has one too.", "Energies are from the Fermi level, and states are counted down to −17 eV. A shell may have gaps between its marks, so its centre is a mean and needn't be a level. Weight in a distant band can pull a mark far out, and the centre too.", "Densities of states are of both spins, and are converged to about 5%, except beside narrow peaks and in dips. Those at the Fermi level are averaged over about 0.1 eV, so beside a steep edge they take in its tail.", "The rest of the states lies in shells that aren't named, such as most elements' outer s, or in no orbital, as between the atoms. Most metals' empty p shells aren't projected on, so their neighbours' counts and shares take in part of that weight.", "These states are calculated without spin–orbit coupling, which would split Ta 5d."], "values": {"filled_shells": {"Ta 5d": {"electrons_per_atom": 3.9, "centre_eV": -2.68, "lower_mark_eV": -6.3, "upper_mark_eV": -0.8}, "Al 3p": {"electrons_per_atom": 2.2, "centre_eV": -2.88, "lower_mark_eV": -6.7, "upper_mark_eV": -1.1}, "B 2p": {"electrons_per_atom": 2.5, "centre_eV": -3.25, "lower_mark_eV": -5.8, "upper_mark_eV": -1.7}}, "states_at_the_fermi_level_per_eV_per_atom": 0.24, "mean_states_per_eV_per_atom_in_ranges_from_the_fermi_level": {"−1.5 to 0 eV": 0.47, "−0.3 to 0 eV": 0.23, "0 to 0.3 eV": 0.25, "0 to 1.5 eV": 0.31}, "shares_at_the_fermi_level_percent": {"Ta 5d": 81, "Al 3p": 11, "B 2p": 3, "the rest": 4}, "states_at_the_fermi_level_per_eV_per_atom_of_its_element": {"Ta 5d": 0.39, "Al 3p": 0.1, "B 2p": 0.031}}, "structure": {"cell": {"a": 3.161, "c": 13.885}, "sites": [["Ta", "4f", "1/3", "2/3", 0.591], ["Al", "2c", "1/3", "2/3", 0.25], ["B", "2a", 0, 0, 0]], "relaxed_in": "r²SCAN", "starting_structure": "a calculated one from the Open Quantum Materials Database"}, "ground_state": {"method": "r²SCAN", "program": "our DFT code", "energy_above_hull_meV_per_atom": 90, "magnetic_order": "none"}, "notes_on_the_results": {"notes": ["Within 1.5 eV of the Fermi level the density of states, per eV and atom and averaged over about 0.1 eV, is highest (0.94) at −1.45 eV. Within 1.5 eV of the Fermi level it is lowest (0.22) at −0.20 eV."]}, "run_times": {"this_property": ["Our DFT code, r²SCAN single point with density of states (8 atoms, 507 k-points, 2,880-point k-mesh for the density of states): 17 s on 4 vCPUs (AMD EPYC)."]}}